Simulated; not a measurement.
{"formula": "LiNO3", "space_group": "R-3c", "property": "an error bar on a formation energy", "method": {"name": "BEEF-vdW's ensemble, starting from the crystal as relaxed in r²SCAN", "program": "VASP 6.6.1", "settings": {"compare": "elements"}, "run_in": "BEEF-vdW", "as_run": ["Energies in BEEF-vdW, by VASP. Each spread is one standard deviation over its ensemble of functionals, with the structures and densities held.", "The crystal was relaxed again in BEEF-vdW, and its volume grew by 9.5%."], "by_quantity": ["formation energy: BEEF-vdW, with its ensemble's spread"], "in_general": "The crystal, its elements and competing phases are relaxed in BEEF-vdW, which has an ensemble of variants (Wellendorff et al., 2012). All variants are GGAs with the same dispersion, so their spread misses shared errors. Of our 124 nonmagnetic compounds, 65% had a measured enthalpy within one spread. BEEF-vdW's formation enthalpies averaged 0.18 eV per atom too shallow for insulators, 0.12 for carbides, nitrides and borides, and about right for intermetallics. VASP gives the energies, their parts, forces and stresses, and ASE makes the ensemble's members from the parts. Our own scripts step the structures to their minima, take differences between phases, and work out the members' spread and shares."}, "notes": ["Energies in BEEF-vdW, by VASP. Each spread is one standard deviation over its ensemble of functionals, with the structures and densities held.", "It wasn't set against any competing phase."], "caution": "Some of these results are doubtful; see the notes after them.", "values": {"formation_energy_in_BEEF-vdW_in_eV_per_atom": "-0.954 (relaxed again to a volume 9% larger than its ground state's)", "spread_of_the_formation_energy_over_BEEF-vdW's_ensemble_in_eV_per_atom": "0.117 (relaxed again to a volume 9% larger than its ground state's)"}, "structure": {"cell": {"a": 4.676, "c": 14.959}, "sites": [["Li", "6b", 0, 0, 0], ["N", "6a", 0, 0, 0.25], ["O", "18e", 0.2675, 0, 0.25]], "relaxed_in": "r²SCAN", "starting_structure": "a calculated one from the Materials Project"}, "notes_on_the_results": {"notes": ["The crystal was relaxed again in BEEF-vdW, and its volume grew by 9.5%.", "Formation energy: −0.954 eV per atom, with a spread of 0.117, from bcc Li (space group Im-3m), N₂ molecules and O₂ molecules.", "In BEEF-vdW the crystal relaxed again to a volume 9% larger than its ground state's. So a difference from a value for the ground state's structure may be partly the structure's."], "on_the_method": {"uncertainty_of_the_calculation": {"formation energy": "0.12 eV per atom"}}}, "run_times": {"this_calculation": ["VASP, BEEF-vdW single point, 2 runs (10 atoms): 15 s (4×4×4 k-mesh, light settings) and 39 s (200 k-points) on 16 vCPUs (AMD EPYC).", "The learned potential PET-OMat, finite-difference Hessian to precondition DFT's relaxation (10 atoms): 7 s on 4 vCPUs (AMD EPYC).", "VASP, BEEF-vdW relaxation (10 atoms, 4×4×4 k-mesh, 5 steps): 76 s on 16 vCPUs (AMD EPYC).", "VASP, BEEF-vdW single point with its error ensemble, 4 runs: from 11 s (1 atom, 18×18×18 k-mesh) to 4.4 min (2 atoms, 1 k-point, spin-polarised) on 16 vCPUs, summing to 8.2 min.", "Together these used 2.8 vCPU-hours."]}}